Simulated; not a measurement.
{"formula": "Ba2LaCu2CoO7", "space_group": "Pmmm", "property": "surface energy and work function", "of": {"face": "(0 0 1)", "terminations": ["Cu, with 2 O at 0.15 Å beneath it as cut", "Ba, with O at 0.41 Å beneath it as cut"]}, "method": {"name": "r²SCAN on a slab", "program": "dft", "known_error": "In our r²SCAN tests on four faces of Fe and Ni, work functions were 0.25 to 1.0 eV too low, and Fe's mean surface energy matched measurement; other magnets' are untested."}, "notes": ["The slab was started in the crystal's magnetic order, and no other was tried at the face.", "The surface stress is rough: in our test on one face of a metal, it went from 0.8 to 1.9 N/m with the mesh and the thickness.", "The moments are sizes, for each element's outermost atoms, however deep those lie. Each is within a sphere whose radius is about 0.4 of its atom's shortest bond, so a change in that bond at the face changes the value by that alone.", "The cut breaks 26.1 Ba–O (2.89 to 2.91 Å) and 6.5 Cu–O (2.40 Å) bonds per nm², for the two new faces together.", "The slab's two sides differ, so its energy and stress are their means, and any pair of numbers is in the order of the terminations.", "The slab's atoms weren't shaken in DFT, so any distortion that orders the orbitals at the face may have been missed. In our tests with a U on six faces whose ions have a choice of orbitals, shaking lowered two surface energies, by 12 and 23%.", "The slab is bare and stoichiometric. A learned potential (PET-OMat) chose its cut and starting positions, from which r²SCAN relaxed it, with its middle held. A reconstruction may have been missed, and no other thickness was tried.", "The remaining notes are on the crystal's structure and ground state.", "r²SCAN binds monovalent Cu in oxides too weakly against divalent Cu and the metal, by about 0.1 eV for each Cu atom in our test against measurement. So it makes Cu₂O unstable against CuO and Cu, though the real one is stable.", "A non-collinear magnetic order, of which none was calculated, may be lower.", "Without a U, r²SCAN can turn an insulating oxide or halide with moments into a metal.", "r²SCAN can give a metal moments that are too large, or that the real one lacks, and can choose the wrong order."], "caution": "Some of these results are doubtful; see the notes after them.", "structure": {"cell": {"a": 3.915, "b": 3.911, "c": 11.803}, "sites": [["Ba", "2q", 0, 0, 0.316], ["La", "1a", 0, 0, 0], ["Cu", "2t", 0.5, 0.5, 0.1474], ["Co", "1h", 0.5, 0.5, 0.5], ["O", "1d", 0.5, 0, 0.5], ["O", "2r", 0, 0.5, 0.1356], ["O", "2s", 0.5, 0, 0.1339], ["O", "2t", 0.5, 0.5, 0.3506]], "relaxed_in": "r²SCAN", "starting_structure": "a calculated one from the Materials Project", "slab": {"atoms": 26, "thickness_A": 11.8, "surface_cell": {"a": 3.91, "b": 7.83, "gamma": 90.0}}}, "values": {"mean_surface_energy_J_per_m2": 1.0, "work_function_eV": [5.86, 1.18], "mean_tensile_surface_stress_averaged_over_directions_N_per_m": 1.2, "outer_atoms_move_out_from_slab_middle_A": [{"Cu": 0.09}, {"Ba": -0.35}], "moment_within_spheres_of_topmost_atoms_μB": [{"Co": 1.86}, {"Co": 1.86}], "their_moment_within_spheres_in_the_crystal_μB": [{"Co": 2.02}, {"Co": 2.02}]}, "ground_state": {"method": "r²SCAN", "program": "dft", "energy_above_hull_meV_per_atom": 26, "magnetic_order": "antiferromagnetic"}, "notes_on_the_results": {"notes": ["A work function as low as this is doubtful, and the real one is probably higher.", "In r²SCAN+U (U = 2.3 eV on Co) the crystal has a gap of 0.19 eV. Here it's relaxed and cut without the U, which our slabs keep only for closed shells, or for magnets with a clear gap. The slab's d or f electrons may still have settled in other orbitals than the crystal's, which isn't checked directly."]}, "run_times": {"this_property": ["The learned potential PET-OMat, first guess at the structure, which DFT may not use (26 atoms): 18 s on 4 vCPUs (AMD EPYC).", "The learned potential PET-OMat, screening and relaxations of candidate slabs, 5 runs: from 47 s (at most 96 atoms, 1 face) to 4.4 min (at most 142 atoms, 6 faces) on 16 vCPUs, summing to 12 min.", "r²SCAN relaxation in a fixed cell, 3 runs (spin-polarised, cell with vacuum): from 89 s (26 atoms, 50 k-points, 6 steps) to 5.6 min (78 atoms, 20 k-points, 7 steps) on 16 vCPUs, summing to 12 min.", "r²SCAN single point, 5 runs (spin-polarised): from 2.4 min (26 atoms, 714 k-points) to 12 min (78 atoms, 49 k-points, cell with vacuum) on 16 vCPUs, summing to 25 min.", "r²SCAN single point (26 atoms, 588 k-points, spin-polarised): 6 s on one H100 GPU.", "r²SCAN single point with band energies (78 atoms, 49 k-points, bands at 15 k-points, spin-polarised, cell with vacuum): 12 min on 16 vCPUs (Intel Xeon).", "Together these used 16 vCPU-hours and 6 s of an H100.", "These runs were for 3 cuts of its faces together."]}}